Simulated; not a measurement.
{"formula": "BPO4", "space_group": "I-4", "property": "point defect", "of": {"defect": "Si on B's site"}, "method": {"name": "r²SCAN supercell at one k-point, searched from several starting structures in PBEsol, corrected for its size, and set against HSE06's band edges", "program": "VASP 6.6.1, with our DFT code for the band edges and the permittivity, and pydefect 0.10.1 for the correction", "known_error": "Twenty donors' levels were 0.15 eV from measured ones on average, but the seven deeper than 0.1 eV were 0.4 off and the worst 1.4; formation energies were 0.5 eV off for Schottky and Frenkel pairs, nearly all in halides, and a like calculation of neutral oxygen vacancies was 0.8 eV off."}, "notes": ["Charges from +1 to −3 were calculated, in a supercell of 78 atoms whose images lie 9.7 Å apart. There, at one mean-value k-point, away from Γ, VASP relaxed 18 defect structures with PBEsol, and then, with r²SCAN, the best at each charge that the defect held. A relaxation stops, often at its first step in the second functional, once it is predicted to gain under 4 meV more in the first or 8 meV in the second, and that gain is counted. One that runs out of steps may have up to 50 meV left. The size correction (after Kumagai and Oba) uses a static permittivity of 4.6 to 5.1 by axis.", "The remaining notes are on the crystal's structure and ground state.", "The gap in r²SCAN is typically 20 to 30% too narrow, by our tests."], "caution": "Some of these results are doubtful; see the notes after them.", "structure": {"cell": {"a": 4.351, "c": 6.66}, "sites": [["B", "2a", 0, 0, 0], ["P", "2c", 0, 0.5, 0.25], ["O", "8g", 0.1387, 0.2414, 0.1231]], "relaxed_in": "r²SCAN", "starting_structure": "a measured one from the Crystallography Open Database"}, "values": {"host_band_gap_eV": 9.52, "stable_charges": [1, -1, -2, -3], "transition_levels": [{"charges": "+1/-1", "above_valence_band_eV": 6.59, "below_conduction_band_eV": 2.92}, {"charges": "-1/-2", "above_valence_band_eV": 8.32, "below_conduction_band_eV": 1.19}, {"charges": "-2/-3", "above_valence_band_eV": 9.04, "below_conduction_band_eV": 0.47}], "formation_energy_with_fermi_level_at_valence_band_top_eV": {"+1": -3.65, "0": 3.62, "-1": 9.54, "-2": 17.86, "-3": 26.91}, "formation_energy_with_fermi_level_in_mid_gap_eV": 1.11, "growth_for_these_energies": {"favours_the_defect": "most", "chemical_potentials_from_elements_at_0_K_eV": {"Si": -2.61, "B": -1.98}, "in_equilibrium_with": ["elemental P", "solid SiO₂ from the Materials Project", "solid Si₅O(PO₄)₆ from the Materials Project"]}, "unpaired_electrons": {"+1": 0, "-1": 0, "-2": 1, "-3": 0}, "capture_of_a_carrier": {"charge_before": -2, "captures": "hole", "zero_phonon_line_eV": 8.32, "relaxation_energy_eV": 1.48, "mean_phonon_energy_meV": 87, "huang_rhys_factor": null, "classical_barrier_to_nonradiative_capture_eV": 7.95, "emission_peak_if_radiative_eV": 6.85, "emission_width_at_300_K_eV": 0.87}}, "ground_state": {"method": "r²SCAN", "program": "our DFT code", "energy_above_hull_meV_per_atom": 0, "magnetic_order": "none"}, "notes_on_the_results": {"notes": ["Aligned by the mean electrostatic potential, HSE06's valence-band top lies 0.91 eV below r²SCAN's, and its conduction-band bottom 0.36 eV above r²SCAN's, whose gap is 8.25 eV with the supercell's settings. Unless it is said below, a deep level stays put while those edges move, so its depth changes by that edge's shift.", "The level (+1/−1) takes more than one electron at once (negative U), and there the charge 0 lies 0.68 eV higher.", "At a charge of +1, it has 4 O at 1.61 Å, where B had 4 O at 1.46 Å. At a charge of −1, it has 4 O at 1.63 to 1.75 Å, where B had 4 O at 1.46 Å, and lies 0.5 Å off the site, and one O atom has moved 1.0 Å off its site. At a charge of −2, with one unpaired electron and 58% of the atoms' spin on one Si and one P, it has 4 O at 1.68 to 1.91 Å, where B had 4 O at 1.46 Å, and lies 0.5 Å off the site, and one O atom has moved 1.6 Å off its site. At a charge of −3, it has 4 O at 1.76 to 1.85 Å and 1 P at 2.14 Å, where B had 4 O at 1.46 Å, and lies 0.3 Å off the site, and 2 O atoms have moved 0.8 Å off their sites.", "At a charge of −2 the defect can capture a hole from the valence-band top, which frees 8.32 eV. The atoms then move, by 5.3 amu^½ Å in mass-weighted distance, and give 1.48 eV to phonons, so the emission peaks at 6.85 eV. Of that relaxation, 0.34 eV is the correction for the cell's size, mostly for the ions' polarisation beyond it. The motion and its forces are only those within the cell. By the forces that set off that motion, the phonons' mean energy is 87 meV, and so the Huang–Rhys factor is 17. That makes the band 0.84 eV wide at half its height in the cold, and 0.87 eV at 300 K. The two states' parabolas cross 7.9 eV up, which is the classical barrier to capture without light. Any error in HSE06's gap passes into these energies. Stiff modes rule the phonons' mean energy, and far softer ones the atoms' motion, so that Huang–Rhys factor can't be trusted. The hole is taken from its band's edge, though by this method it first traps itself in this crystal, by 1.01 eV, which would lower the zero-phonon line by as much. In our tests in GaN, this method's emission peaks were 0.15 to 0.9 eV too low.", "O₂ is taken as no richer than at 1000 K and 1 bar, and all else is at 0 K. With the Fermi level less than 3.65 eV above the valence-band top, or less than 0.59 eV below the conduction-band bottom, its energy is below zero, so it would form until it had pushed the Fermi level back.", "The size correction reaches 3.0 eV, so the energy at a charge of −3 is less sure. By this method, the last electron at a charge of −2 and −3 is bound hardly more deeply, if at all, than one that traps itself in the perfect crystal, which gains 1.91 eV with its self-interaction avoided. So it may belong or pass to the host, and those charges may not be stable. Only the nearest neighbours are listed, so longer bonds may be left out. HSE06 often makes so wide a gap too narrow, by a few tenths of an eV or, in the widest, by over 2 eV, so levels may lie further from one edge or both than is given, and one just inside the true gap may be missed. The edges' error also passes into the formation energies of charged states, and of those with a shallow or localised carrier."]}, "run_times": {"this_property": ["Our DFT code, r²SCAN single point (6 atoms, 144 k-points): 3 s on 4 vCPUs (AMD EPYC).", "Our DFT code, HSE06 single point with band energies (6 atoms, 75 k-points, bands at 4 k-points): 16 s on 16 vCPUs (AMD EPYC).", "Our DFT code, r²SCAN single point with band energies (6 atoms, 7×7×7 k-mesh, bands at 4 k-points): 8 s on 4 vCPUs (AMD EPYC).", "Our DFT code, r²SCAN DFPT Γ-point phonons, permittivity and Born charges with their ground state (6 atoms, 144 k-points, further k-points of its own for the field's response): 12 s on 4 vCPUs (AMD EPYC).", "pydefect, finite-size charge corrections, 21 runs: 2 to 3 s each on 4 vCPUs (AMD EPYC), summing to 43 s.", "Its runs, timed or not, include those on the perfect crystal, and any on an element, but not those behind its hull of competing phases."]}}